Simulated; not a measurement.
{"material": "amorphous Ta₀.₈Si₀.₂O₁.₄₆N₀.₆₃ on Si", "family": "amorphous insulators on silicon, germanium and other cubic channels", "design": {"channel": "Si", "host": "Ta", "guest": "Si", "share": 0.2, "nitrogen": 0.3}, "what": "one cell of amorphous Ta₀.₈Si₀.₂O₁.₄₆N₀.₆₃", "formula": "Ta28N22O51Si7", "method": "Quenched from the melt with the learned potential PET-MAD, which also gave the vibrations, and relaxed with its cell in r²SCAN (our DFT code). The gap with vibrations is from one snapshot, so its difference from the gap at rest is noisy. A gap is at Γ. It passes over one filled level for every 20 anions, and up to as many empty ones that are spread over fewer than ten atoms. The optical permittivity is from r²SCAN in VASP.", "check_against_measurements": {"summary": "This method failed its check, against internal photoemission from one group on 12 channels and photoemission from seven groups on silicon. Between channels, a change in the insulator's conduction edge over the channel's valence edge was 0.68 eV off (root mean square), where 0.5 was allowed and predicting no change gives 0.70. A change of insulator was 0.69 eV off for electrons, against 0.64, and 0.87 for holes, against 0.92. Without silica, both were about twice as far off as predicting no change. Against internal photoemission, the conduction edges of insulators other than silica lay 0.5 eV too low on silicon, on average, and 0.5 eV too high on germanium. Barriers for holes were 0.7 eV too high on average, and Al₂O₃'s and HfO₂'s on silicon 0.9 to 2.3 eV too high. Nine of the alloy channels weren't compared, SiGe among them. The channel's gap, which the barrier for electrons subtracts, is unchecked, as are the density, the permittivity and the bonds.", "properties": {}}, "caveats": ["By our own rule, a cell is partly crystallised if its cations' strongest Bragg peak is over half a perfect crystal's. Glassy ones have 0.15 to 0.4 of it, and some lie between.", "The hybrid's gaps of these glasses can miss those of real films by about 2 eV either way. Silica's is 9.9 eV against a measured 8.9 (Afanas'ev and Stesmans, 2000)."], "quench_ps": 13.8, "partly_crystallised": false, "density_g_cm3": 6.23, "optical_permittivity_zz": 4.205, "gap_ev": {"r2scan": 2.768, "hse06": 3.555, "dielectric_dependent_pbe0": 4.207, "dielectric_dependent_pbe0_with_vibrations": 3.898}, "cations": {"Si": {"anions_around": 4.0, "median_bond_angstrom": 1.655}, "Ta": {"anions_around": 5.357, "median_bond_angstrom": 1.976}}, "largest_force_left_ev_angstrom": 0.052, "structure_from_learned_potential": {"lattice_angstrom": [[11.914, 0.0, 0.0], [0.0, 11.914, 0.0], [0.0, 0.0, 11.914]], "sites_fractional": [["N", 0.2088, 0.3203, 0.3558], ["O", 0.9097, 0.8215, 0.8644], ["Si", 0.1731, 0.1864, 0.2994], ["O", 0.3892, 0.7909, 0.8632], ["N", 0.7689, 0.9881, 0.8032], ["O", 0.532, 0.4298, 0.0182], ["N", 0.4398, 0.3515, 0.2555], ["O", 0.7304, 0.5135, 0.3104], ["N", 0.4639, 0.9995, 0.2723], ["Ta", 0.7813, 0.1297, 0.6941], ["N", 0.8222, 0.0084, 0.5951], ["Ta", 0.9593, 0.6018, 0.5931], ["N", 0.8635, 0.2346, 0.5871], ["O", 0.2257, 0.4161, 0.8757], ["O", 0.2523, 0.0288, 0.776], ["O", 0.7897, 0.812, 0.5347], ["O", 0.4959, 0.1438, 0.0968], ["O", 0.9429, 0.7382, 0.666], ["Ta", 0.2692, 0.3757, 0.2151], ["O", 0.7922, 0.5908, 0.5839], ["O", 0.9764, 0.9342, 0.4502], ["O", 0.3032, 0.7658, 0.1352], ["Ta", 0.1496, 0.9546, 0.6839], ["Ta", 0.5312, 0.8582, 0.3607], ["Ta", 0.5093, 0.3014, 0.122], ["Ta", 0.8245, 0.9371, 0.9423], ["N", 0.9944, 0.4783, 0.702], ["O", 0.705, 0.7763, 0.7225], ["O", 0.5184, 0.5261, 0.3923], ["N", 0.4948, 0.9057, 0.0628], ["Ta", 0.8839, 0.5131, 0.3069], ["Ta", 0.0874, 0.4986, 0.8362], ["Ta", 0.2311, 0.04, 0.9381], ["Si", 0.5802, 0.2477, 0.5428], ["Si", 0.2064, 0.7407, 0.5344], ["O", 0.6492, 0.3228, 0.1886], ["O", 0.3254, 0.6837, 0.5104], ["N", 0.2166, 0.8052, 0.6655], ["O", 0.32, 0.19, 0.5074], ["Si", 0.0183, 0.4254, 0.0768], ["N", 0.0816, 0.703, 0.0928], ["N", 0.1784, 0.8704, 0.916], ["Ta", 0.4089, 0.7668, 0.0211], ["Si", 0.4431, 0.0205, 0.1329], ["O", 0.4399, 0.434, 0.8076], ["O", 0.9856, 0.296, 0.0459], ["O", 0.8736, 0.0785, 0.9922], ["Ta", 0.2621, 0.7202, 0.7961], ["Ta", 0.6718, 0.6926, 0.594], ["O", 0.5478, 0.5842, 0.6317], ["Ta", 0.8124, 0.9577, 0.4333], ["N", 0.0493, 0.1362, 0.3515], ["N", 0.0739, 0.2884, 0.5518], ["Ta", 0.9691, 0.1951, 0.9263], ["O", 0.1834, 0.8326, 0.4405], ["O", 0.7166, 0.8641, 0.0311], ["N", 0.0807, 0.2681, 0.811], ["O", 0.5856, 0.7529, 0.4783], ["Ta", 0.9648, 0.8092, 0.2067], ["Ta", 0.3908, 0.4584, 0.9525], ["O", 0.9522, 0.5375, 0.4475], ["O", 0.1092, 0.6468, 0.5487], ["O", 0.5209, 0.15, 0.4698], ["N", 0.6505, 0.3224, 0.4459], ["O", 0.0002, 0.9526, 0.7203], ["O", 0.9255, 0.6662, 0.269], ["Ta", 0.0536, 0.7821, 0.953], ["Ta", 0.397, 0.0659, 0.4115], ["N", 0.3298, 0.6039, 0.9945], ["O", 0.9232, 0.4709, 0.1588], ["O", 0.9091, 0.3516, 0.3468], ["O", 0.0868, 0.8901, 0.2537], ["O", 0.4324, 0.7301, 0.3221], ["Ta", 0.9396, 0.2271, 0.4345], ["N", 0.3306, 0.4617, 0.5192], ["Ta", 0.2187, 0.6181, 0.1249], ["Si", 0.223, 0.2855, 0.8143], ["O", 0.087, 0.0835, 0.9605], ["Ta", 0.4315, 0.4756, 0.6472], ["N", 0.8671, 0.2233, 0.8063], ["Ta", 0.3793, 0.5968, 0.3876], ["O", 0.3177, 0.5947, 0.7299], ["O", 0.988, 0.4826, 0.9521], ["N", 0.2824, 0.5494, 0.2643], ["O", 0.8312, 0.1125, 0.3959], ["Ta", 0.1174, 0.9765, 0.3922], ["O", 0.2722, 0.3166, 0.6928], ["O", 0.948, 0.8715, 0.0576], ["Ta", 0.2411, 0.3198, 0.5228], ["O", 0.5529, 0.7045, 0.0522], ["O", 0.2804, 0.1949, 0.897], ["O", 0.4213, 0.9269, 0.4744], ["N", 0.1128, 0.655, 0.8502], ["O", 0.6562, 0.9481, 0.4083], ["O", 0.641, 0.1821, 0.6484], ["N", 0.1496, 0.4619, 0.1141], ["Si", 0.6076, 0.8244, 0.1003], ["O", 0.1965, 0.2304, 0.1709], ["O", 0.161, 0.0254, 0.5504], ["Ta", 0.8429, 0.873, 0.6882], ["O", 0.625, 0.8173, 0.2321], ["O", 0.346, 0.3444, 0.0567], ["N", 0.2504, 0.0704, 0.333], ["Ta", 0.9776, 0.3072, 0.6792], ["O", 0.3166, 0.0255, 0.07], ["O", 0.5066, 0.3419, 0.6117], ["Ta", 0.6056, 0.4054, 0.3283], ["O", 0.8519, 0.8861, 0.2791]]}, "structure_after_r2scan": {"lattice_angstrom": [[12.353, -0.355, -0.112], [-0.355, 11.622, 0.422], [-0.112, 0.422, 11.884]], "sites_fractional": [["N", 0.2209, 0.3148, 0.3567], ["O", 0.8917, 0.7962, 0.8712], ["Si", 0.1819, 0.1829, 0.2998], ["O", 0.366, 0.8546, 0.8792], ["N", 0.7809, 0.9729, 0.798], ["O", 0.5184, 0.4849, 0.0048], ["N", 0.4341, 0.3705, 0.2453], ["O", 0.7348, 0.5182, 0.3037], ["N", 0.4645, 0.0103, 0.2739], ["Ta", 0.797, 0.1145, 0.679], ["N", 0.833, 0.9946, 0.5885], ["Ta", 0.9495, 0.594, 0.5915], ["N", 0.8755, 0.2369, 0.576], ["O", 0.2328, 0.4404, 0.8651], ["O", 0.2362, 0.0536, 0.7699], ["O", 0.7934, 0.7975, 0.5318], ["O", 0.4748, 0.1758, 0.0906], ["O", 0.9314, 0.7189, 0.6782], ["Ta", 0.2674, 0.3874, 0.2082], ["O", 0.7866, 0.5724, 0.5842], ["O", 0.9773, 0.9133, 0.4443], ["O", 0.2885, 0.7841, 0.1523], ["Ta", 0.146, 0.9427, 0.6967], ["Ta", 0.5354, 0.8593, 0.3678], ["Ta", 0.4943, 0.3398, 0.1073], ["Ta", 0.8227, 0.9199, 0.9455], ["N", 0.9901, 0.4672, 0.6993], ["O", 0.7063, 0.752, 0.7212], ["O", 0.5151, 0.538, 0.3804], ["N", 0.5124, 0.9387, 0.0672], ["Ta", 0.8823, 0.5084, 0.3023], ["Ta", 0.0787, 0.4873, 0.8371], ["Ta", 0.2306, 0.0427, 0.9311], ["Si", 0.5862, 0.2348, 0.5397], ["Si", 0.2059, 0.735, 0.5435], ["O", 0.6308, 0.3581, 0.1746], ["O", 0.306, 0.6602, 0.517], ["N", 0.2218, 0.8006, 0.6717], ["O", 0.3219, 0.171, 0.517], ["Si", 0.0118, 0.4246, 0.0796], ["N", 0.0738, 0.7064, 0.0868], ["N", 0.1589, 0.8764, 0.8988], ["Ta", 0.3894, 0.8183, 0.0371], ["Si", 0.4495, 0.0404, 0.1322], ["O", 0.4328, 0.4203, 0.8131], ["O", 0.9845, 0.2885, 0.0518], ["O", 0.8719, 0.0697, 0.9904], ["Ta", 0.2682, 0.7337, 0.8219], ["Ta", 0.6739, 0.6722, 0.594], ["O", 0.5541, 0.5544, 0.6339], ["Ta", 0.8205, 0.9439, 0.4246], ["N", 0.06, 0.1309, 0.3503], ["N", 0.0876, 0.2697, 0.5552], ["Ta", 0.979, 0.1849, 0.9354], ["O", 0.1943, 0.8308, 0.441], ["O", 0.71, 0.8496, 0.0341], ["N", 0.089, 0.2947, 0.8243], ["O", 0.5868, 0.7457, 0.483], ["Ta", 0.9643, 0.8153, 0.1987], ["Ta", 0.3863, 0.5093, 0.9303], ["O", 0.9403, 0.5305, 0.4486], ["O", 0.0947, 0.6529, 0.5549], ["O", 0.5175, 0.1406, 0.4722], ["N", 0.6367, 0.3299, 0.4397], ["O", 0.9995, 0.9275, 0.7229], ["O", 0.9313, 0.6646, 0.2645], ["Ta", 0.0427, 0.7667, 0.9366], ["Ta", 0.3963, 0.0565, 0.4114], ["N", 0.3087, 0.6465, 0.994], ["O", 0.919, 0.4691, 0.1548], ["O", 0.9284, 0.3481, 0.3423], ["O", 0.0855, 0.8918, 0.2502], ["O", 0.4246, 0.7377, 0.3354], ["Ta", 0.958, 0.2189, 0.431], ["N", 0.3491, 0.4447, 0.52], ["Ta", 0.2099, 0.6346, 0.1249], ["Si", 0.2285, 0.3042, 0.8213], ["O", 0.0929, 0.0822, 0.9663], ["Ta", 0.4452, 0.4345, 0.6514], ["N", 0.9005, 0.1913, 0.7922], ["Ta", 0.3729, 0.5914, 0.3934], ["O", 0.3632, 0.6252, 0.7881], ["O", 0.9796, 0.4816, 0.9505], ["N", 0.2806, 0.5544, 0.2645], ["O", 0.8481, 0.1054, 0.3901], ["Ta", 0.1171, 0.9659, 0.3948], ["O", 0.2803, 0.3165, 0.6967], ["O", 0.9525, 0.873, 0.044], ["Ta", 0.2493, 0.3008, 0.5224], ["O", 0.5158, 0.7291, 0.0598], ["O", 0.2783, 0.2055, 0.9079], ["O", 0.4305, 0.9153, 0.4778], ["N", 0.1176, 0.6498, 0.8474], ["O", 0.6682, 0.947, 0.4041], ["O", 0.6611, 0.1656, 0.6338], ["N", 0.1409, 0.4678, 0.1166], ["Si", 0.5981, 0.8341, 0.1042], ["O", 0.204, 0.2339, 0.1696], ["O", 0.1493, 0.0082, 0.554], ["Ta", 0.8437, 0.8537, 0.6916], ["O", 0.6145, 0.818, 0.2376], ["O", 0.3395, 0.39, 0.0471], ["N", 0.2527, 0.0643, 0.3356], ["Ta", 0.9902, 0.2966, 0.6741], ["O", 0.3285, 0.0035, 0.0576], ["O", 0.5149, 0.3038, 0.627], ["Ta", 0.5965, 0.4231, 0.3207], ["O", 0.8548, 0.8854, 0.2687]]}, "run_times": ["r²SCAN and HSE06 on the channel's crystal in our DFT code (8 atoms): 26 s on 16 vCPUs (Intel Xeon).", "melt, quench and vibrations of the glass with PET-MAD, 6 runs (108 atoms): 2,252 to 3,412 s each on 4 vCPUs (AMD EPYC).", "r²SCAN relaxation of the glass in our DFT code, 6 runs (108 atoms): 176 to 829 s each on 16 vCPUs (AMD EPYC, Intel Xeon).", "levels of the glass in our DFT code, once with HSE06 and twice with dielectric-dependent PBE0, 6 runs (108 atoms): 204 to 554 s each on 16 vCPUs (AMD EPYC, Intel Xeon).", "melt and quench of the insulator on the channel with PET-MAD, 10 runs (210 atoms): 509 to 2,098 s each on 16 vCPUs (AMD EPYC, Intel Xeon).", "r²SCAN relaxation of the stack in our DFT code, 10 runs (210 atoms): 79 to 301 s each on 16 vCPUs (AMD EPYC, Intel Xeon)."]}